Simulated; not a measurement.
{"material": "amorphous In₉₃W₇ oxide", "family": "amorphous oxide semiconductors", "design": {"base": "In", "second": "W", "second_percent": 7, "third": null, "third_percent": 0, "fourth": null, "fourth_percent": 0}, "nominal_atomic_percent": {"In": 35.7, "O": 61.61, "W": 2.69}, "method": "One cell of this glass, which learned potentials quenched from the melt and DFT then relaxed. One cell's values scatter about the glass's. Springs kept the hot anions from pairing. So fast a quench leaves more disorder than a real glass has, and the composition may really crystallise or unmix. VASP then calculated the cells in r²SCAN+rVV10 at one k-point, without spin. A cell counts as relaxed if no force is over 0.15 eV/Å. A learned potential proposes how the ions follow a strain or a field, and directions in which it slides are pinned. That can leave one cell's modulus a fifth too high. The moduli are Voigt's averages, an upper bound. Neighbours are counted within 1.32 times the cation's usual distance to its three nearest anions, and their means are over the cations. The mean bond length averages each kind of bond's median. The formation energy is from the elements' crystals and molecules, whose runs had their own cutoff and k-meshes, with no correction. The electrons' responses are plain r²SCAN's. The spectrum is of independent electrons on a finer mesh, with the empty bands raised by HSE06's shift. Tauc's line is fitted where α is 30,000 to 200,000 per cm, and no gap is given where it ends well below the cells' lowest transitions. The index is at 633 nm, from ε∞ in a finite field, with that spectrum's dispersion.", "check_against_measurements": {"summary": "Against measurements on dense films and bulk glasses of oxides and oxynitrides, this method's mean error, and its root-mean-square error in a change, were: density 1% low and 5% (45 cases); Young's modulus 18% low and 21% (29 cases); index 1% high and 3% (34 cases); dielectric constant κ 3% low and 37% (76 cases); Tauc gap 13% low and 23% (31 cases, and 1 with no value). Over amorphous materials of all sorts, they were 1% high and 2% for 50 bond lengths, and 1% high and 13% for 53 coordination numbers. No formation energy or thermal conductivity was compared.", "properties": {"density": {"bar": "met", "least_change_taken_as_resolved": "12%"}, "Young's modulus": {"bar": "missed, with an error in a change of 21% (23% among films), against a bar of 11% and 64% for predicting no change", "least_change_taken_as_resolved": "26%"}, "refractive index": {"bar": "missed, with an error in a change of 4.1% among films, against a bar of 3.5% and 19% for predicting no change", "least_change_taken_as_resolved": "7%"}, "dielectric constant κ": {"bar": "missed, with an error in a change of 37% (45% among films), against a bar of 15% and 90% for predicting no change", "least_change_taken_as_resolved": "57%"}, "mean bond length": {"bar": "missed, with an error in a change of 2.7% among films, against a bar of 2% and 22% for predicting no change", "least_change_taken_as_resolved": "4%"}, "mean coordination number": {"bar": "missed, with an error in a change of 13% (15% among films), against a bar of 10% and 69% for predicting no change", "least_change_taken_as_resolved": "17%"}}}, "atoms_in_the_cell": {"In": 36, "O": 63, "W": 3}, "density_g_per_cm3": 7.032, "mean_coordination": 5.641, "mean_bond_length_angstrom": 2.133, "formation_energy_ev_per_atom": -1.845, "failures": ["It gave no elastic constants. They came out unstable, which this method's noise can cause."], "structure_from_the_learned_potential": {"cubic_cell_side_angstrom": 11.05, "positions_angstrom": {"In": [[9.256, 1.579, 8.393], [3.73, 0.179, 4.971], [1.434, 9.623, 10.29], [1.262, 8.122, 6.938], [7.107, 7.228, 8.022], [9.978, 5.221, 7.293], [3.595, 7.633, 1.11], [4.36, 5.868, 7.19], [4.897, 3.023, 4.897], [1.32, 1.834, 9.941], [0.525, 11.045, 6.741], [9.006, 2.889, 2.367], [3.89, 3.809, 9.747], [3.041, 5.722, 4.079], [1.59, 8.61, 3.7], [6.907, 8.612, 0.621], [6.043, 5.388, 1.812], [3.914, 0.946, 8.168], [7.481, 0.48, 5.743], [9.285, 8.51, 5.354], [6.852, 10.635, 9.114], [4.145, 0.171, 0.325], [10.734, 5.435, 4.143], [3.598, 3.091, 1.974], [9.931, 2.47, 5.273], [8.91, 4.761, 10.633], [6.485, 2.488, 0.17], [9.611, 0.123, 0.717], [1.998, 3.04, 6.427], [6.708, 0.406, 2.774], [4.234, 8.9, 7.131], [6.053, 8.312, 4.184], [7.467, 5.414, 4.903], [7.056, 3.542, 7.853], [0.802, 4.429, 1.069], [9.594, 8.886, 9.178]], "O": [[6.227, 6.754, 6.048], [3.467, 7.565, 3.171], [0.236, 9.177, 5.42], [2.608, 5.39, 8.792], [9.085, 3.34, 7.095], [0.255, 1.692, 8.156], [6.589, 3.778, 5.804], [0.904, 1.481, 5.271], [7.527, 8.567, 9.648], [10.16, 3.264, 0.624], [3.066, 7.331, 6.359], [10.676, 5.883, 2.032], [5.148, 1.504, 1.656], [4.983, 1.825, 9.865], [2.113, 1.323, 1.605], [2.123, 6.377, 0.261], [5.316, 4.484, 8.403], [6.2, 9.481, 2.426], [7.985, 1.259, 1.29], [8.388, 1.52, 3.977], [0.296, 0.236, 10.802], [2.188, 4.566, 2.579], [9.057, 4.18, 4.037], [8.266, 5.519, 8.59], [1.195, 6.727, 4.566], [8.879, 10.954, 9.641], [8.716, 6.692, 0.542], [7.628, 9.631, 4.874], [7.987, 2.967, 9.724], [5.742, 1.003, 4.555], [7.195, 1.3, 7.678], [5.502, 7.052, 0.682], [10.962, 7.963, 10.533], [9.315, 6.339, 5.585], [2.257, 3.328, 0.015], [5.309, 10.495, 7.805], [0.312, 9.602, 8.26], [3.094, 2.065, 3.825], [9.529, 0.605, 6.391], [0.141, 2.725, 3.196], [3.849, 1.828, 6.299], [2.756, 0.221, 9.762], [0.284, 4.175, 5.873], [10.872, 0.192, 2.585], [2.626, 10.408, 6.818], [9.445, 7.837, 3.241], [2.649, 2.702, 8.412], [2.217, 7.999, 9.106], [3.0, 9.499, 0.677], [5.079, 7.465, 8.399], [3.449, 4.528, 5.767], [4.912, 4.071, 0.522], [6.019, 10.432, 10.965], [4.836, 4.441, 3.316], [8.988, 9.214, 1.01], [6.854, 6.589, 3.313], [2.112, 10.604, 3.787], [0.245, 6.641, 7.98], [8.691, 8.466, 7.347], [0.004, 5.209, 10.071], [7.561, 4.069, 1.247], [0.611, 8.441, 1.858], [4.643, 9.392, 5.142]], "W": [[10.021, 7.652, 1.566], [1.382, 6.412, 9.622], [1.204, 1.181, 3.145]]}}, "structure_relaxed_by_dft": {"cubic_cell_side_angstrom": 11.037, "positions_angstrom": {"In": [[9.246, 1.574, 8.39], [3.734, 0.184, 4.97], [1.437, 9.608, 10.262], [1.246, 8.091, 6.902], [7.086, 7.22, 8.01], [9.966, 5.211, 7.291], [3.585, 7.612, 1.113], [4.343, 5.862, 7.197], [4.9, 3.028, 4.901], [1.31, 1.838, 9.941], [0.518, 11.028, 6.73], [9.004, 2.88, 2.36], [3.887, 3.806, 9.74], [3.047, 5.733, 4.102], [1.596, 8.61, 3.69], [6.889, 8.595, 0.614], [6.052, 5.382, 1.799], [3.908, 0.944, 8.162], [7.463, 0.475, 5.742], [9.267, 8.511, 5.333], [6.836, 10.626, 9.105], [4.126, 0.172, 0.346], [10.727, 5.428, 4.137], [3.607, 3.097, 1.983], [9.914, 2.47, 5.272], [8.906, 4.75, 10.617], [6.482, 2.474, 0.174], [9.596, 0.126, 0.709], [1.999, 3.039, 6.422], [6.699, 0.388, 2.774], [4.213, 8.892, 7.13], [6.019, 8.294, 4.168], [7.46, 5.409, 4.89], [7.047, 3.539, 7.854], [0.805, 4.401, 1.093], [9.578, 8.867, 9.154]], "O": [[6.209, 6.742, 6.033], [3.485, 7.562, 3.177], [0.234, 9.188, 5.401], [2.61, 5.385, 8.777], [9.076, 3.334, 7.087], [0.257, 1.691, 8.145], [6.589, 3.776, 5.811], [0.895, 1.48, 5.248], [7.512, 8.556, 9.632], [10.16, 3.225, 0.608], [3.059, 7.313, 6.334], [10.657, 5.863, 2.023], [5.141, 1.502, 1.667], [4.983, 1.825, 9.851], [2.133, 1.314, 1.594], [2.111, 6.354, 0.273], [5.316, 4.488, 8.406], [6.17, 9.462, 2.413], [7.968, 1.249, 1.292], [8.387, 1.52, 3.977], [0.295, 0.227, 10.783], [2.211, 4.59, 2.586], [9.045, 4.177, 4.023], [8.25, 5.517, 8.584], [1.191, 6.734, 4.563], [8.866, 10.936, 9.631], [8.694, 6.676, 0.543], [7.604, 9.628, 4.844], [7.982, 2.959, 9.716], [5.738, 1.012, 4.546], [7.18, 1.302, 7.672], [5.489, 7.035, 0.669], [10.946, 7.936, 10.515], [9.311, 6.332, 5.579], [2.262, 3.329, 0.026], [5.306, 10.483, 7.785], [0.311, 9.578, 8.243], [3.072, 2.079, 3.828], [9.512, 0.591, 6.394], [0.17, 2.761, 3.156], [3.85, 1.835, 6.296], [2.75, 0.224, 9.758], [0.294, 4.174, 5.865], [10.853, 0.206, 2.587], [2.623, 10.417, 6.821], [9.443, 7.833, 3.242], [2.639, 2.704, 8.409], [2.219, 7.98, 9.091], [2.993, 9.479, 0.679], [5.061, 7.465, 8.397], [3.448, 4.524, 5.772], [4.919, 4.066, 0.524], [5.995, 10.42, 10.951], [4.859, 4.437, 3.321], [8.976, 9.197, 1.008], [6.848, 6.586, 3.299], [2.127, 10.597, 3.769], [0.234, 6.64, 7.974], [8.668, 8.458, 7.321], [11.033, 5.181, 10.049], [7.567, 4.058, 1.244], [0.624, 8.42, 1.85], [4.628, 9.38, 5.144]], "W": [[10.01, 7.641, 1.556], [1.371, 6.402, 9.62], [1.211, 1.19, 3.142]]}}, "run_times": ["melt and quench on the learned potential PET-MAD-S 1.6, 2 runs (102 atoms): 2,312 to 2,861 s each on 16 vCPUs (AMD EPYC, Intel Xeon).", "r²SCAN+rVV10 relaxation in VASP, 6 runs (98 to 102 atoms): 985 to 3,139 s each on 16 vCPUs (AMD EPYC, Intel Xeon).", "r²SCAN response to a field in VASP, 4 runs (98 to 102 atoms): 1,544 to 3,296 s each on 16 vCPUs (AMD EPYC, Intel Xeon).", "r²SCAN+rVV10 force constants in VASP, 4 runs (98 to 102 atoms): 890 to 1,370 s each on 16 vCPUs (AMD EPYC, Intel Xeon).", "r²SCAN+rVV10 elastic constants in VASP, 5 runs (98 to 102 atoms): 1,552 to 2,948 s each on 16 vCPUs (AMD EPYC, Intel Xeon).", "HSE06 levels in VASP, 4 runs (98 to 102 atoms): 284 to 378 s each on 16 vCPUs (AMD EPYC, Intel Xeon).", "r²SCAN optical spectrum in VASP, 4 runs (98 to 102 atoms): 2,176 to 2,542 s each on 16 vCPUs (AMD EPYC).", "melt and quench on the learned potential PET-MAD-S 1.6 (with VASP's single points, to correct its pressure), 4 runs (98 to 102 atoms): 4,140 to 7,022 s each on 16 vCPUs (AMD EPYC, Intel Xeon).", "r²SCAN+rVV10 elastic constants in VASP, with no result: 2,106 s on 16 vCPUs (AMD EPYC)."]}